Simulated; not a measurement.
{"formula": "LaYAu3", "space_group": "Cmcm", "property": "orbital make-up of the electronic states", "method": {"name": "r²SCAN, with Löwdin's projections of the states", "program": "our DFT code", "known_error": "In our tests on 61 crystals, our DFT code and VASP agreed within 0.05 eV on a centre and 1 point on a share nine times in ten, but another choice of orbitals often changes a share by 10 to 60% of itself, and typically moves a centre by 0.1 eV, or by 0.3 for an early metal's d and 0.7 for a metal's p."}, "notes": ["Our DFT code projects the states on free atoms' orbitals, made orthogonal by Löwdin's method, and our own script averages over energy, so counts and shares are approximate.", "A shell's centre is the mean energy of the middle 80% of its filled states, over all its element's atoms, and its marks are the means around their 10% and 90% points. Its count includes its share of the bonds, so a formally empty shell has one too.", "Energies are from the Fermi level, and states are counted down to −12 eV, or −17 for La 5d and Y 4d. A shell may have gaps between its marks, so its centre is a mean and needn't be a level. Weight in a distant band can pull a mark far out, and the centre too.", "Densities of states are of both spins, and are converged to about 5%, except beside narrow peaks and in dips. Those at the Fermi level are averaged over about 0.1 eV, so beside a steep edge they take in its tail.", "The rest of the states lies in shells that aren't named, such as most elements' outer s, or in no orbital, as between the atoms. Most metals' empty p shells aren't projected on, so their neighbours' counts and shares take in part of that weight.", "The d shells of La and Y are wide enough to take in part of the neighbours' states, so their weight in the filled states and at the Fermi level can be too high.", "The f shell of La is empty in the free atom, so its count is mixed in from other states, and its weight in the filled states and at the Fermi level depends much on the projection.", "These states are calculated without spin–orbit coupling, which would split Au 5d."], "structure": {"cell": {"a": 3.788, "b": 28.526, "c": 4.504}, "sites": [["La", "4c", 0, 0.0735, 0.25], ["Y", "4c", 0, 0.7936, 0.25], ["Au", "4c", 0, 0.3758, 0.25], ["Au", "4c", 0, 0.4725, 0.25], ["Au", "4c", 0, 0.6872, 0.25]], "relaxed_in": "r²SCAN", "starting_structure": "a calculated one from the Alexandria database"}, "values": {"filled_shells": {"La 5d": {"electrons_per_atom": 2.2, "centre_eV": -2.6, "lower_mark_eV": -6.0, "upper_mark_eV": -0.2}, "La 4f": {"electrons_per_atom": 0.2, "centre_eV": -2.34, "lower_mark_eV": -5.6, "upper_mark_eV": -0.1}, "Y 4d": {"electrons_per_atom": 2.1, "centre_eV": -2.56, "lower_mark_eV": -5.8, "upper_mark_eV": -0.2}, "Au 5d": {"electrons_per_atom": 9.6, "centre_eV": -4.9, "lower_mark_eV": -6.0, "upper_mark_eV": -3.7}}, "states_at_the_fermi_level_per_eV_per_atom": 0.79, "mean_states_per_eV_per_atom_in_ranges_from_the_fermi_level": {"−1.5 to 0 eV": 0.45, "−0.3 to 0 eV": 0.76, "0 to 0.3 eV": 0.69, "0 to 1.5 eV": 0.8}, "shares_at_the_fermi_level_percent": {"La 5d": 32, "Y 4d": 29, "Au 5d": 5, "La 4f": 4, "the rest": 31}, "states_at_the_fermi_level_per_eV_per_atom_of_its_element": {"La 5d": 1.25, "La 4f": 0.15, "Y 4d": 1.15, "Au 5d": 0.061}}, "ground_state": {"method": "r²SCAN", "program": "our DFT code", "energy_above_hull_meV_per_atom": 1, "magnetic_order": "none"}, "notes_on_the_results": {"notes": ["Within 1.5 eV of the Fermi level the density of states, per eV and atom and averaged over about 0.1 eV, is highest (1.22) at +1.00 eV. Within 1.5 eV of the Fermi level it is lowest (0.20) at the lower end of that range."]}, "run_times": {"this_property": ["Our DFT code, r²SCAN single point with density of states (10 atoms, 800 k-points, 4,860-point k-mesh for the density of states): 99 s on 16 vCPUs (AMD EPYC)."]}}